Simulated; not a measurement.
{"formula": "Hf4BTe5", "space_group": "C2/m", "property": "optical response and colour of a metal", "method": {"name": "r²SCAN+rVV10", "program": "dft", "known_error": "In our tests on 21 metals, its reflectance near 633 nm missed the measured one by 4 percentage points in the median, but by 19 to 28 in copper, TiN and AuAl₂, and in an earlier test by 38 in VN."}, "notes": ["The spectrum is that of independent particles, without local fields or spin–orbit coupling. The free electrons' damping isn't calculated, but taken as 0.1 eV. The transitions between bands are smeared by 0.1 eV, and their lifetimes, which would smooth peaks and dips, are left out.", "A reflectance is a flat surface's at normal incidence, and the colour is that of its mirror reflection in daylight. They and ε are means over polarisations. The film is free-standing and has that mean ε, and the sunlight is AM1.5G. The sphere is far smaller than the wavelength, and a value for a range is a mean over photon energy. The dip is the lowest clear local minimum from 390 to 750 nm, and its place is only rough.", "The lowest plasmon is taken as the first energy at which ε₁ rises through zero with an ε₂ under 2, or under 5 if that zero is sharp. The strongest peak of energy loss can lie far higher. Over 8 eV ε₁ often grazes zero, so the plasmon can be many eV wide, and another zero could have counted. Its energy hasn't been tested against measurement."], "values": {"unscreened_plasma_energy_of_free_electrons_eV": 2.46, "least_unscreened_plasma_energy_over_polarisations_eV": 1.57, "polarisation_of_plasmon_and_onset": "in the direction in which the crystal conducts best", "lowest_plasmon_eV": 18.26, "interband_onset_eV": null, "reflectance_percent": {"450 nm": 33, "550 nm": 33, "633 nm": 39, "650 nm": 40}, "permittivity_at_633_nm": {"ε1": 6.1, "ε2": 9.1}, "dip_in_reflectance": {"wavelength_nm": 400, "reflectance_percent": 31}, "interband_ε2": {"0.5 eV": 29, "0.75 eV": 18, "1 eV": 15, "1.25 eV": 13, "1.5 eV": 11, "2 eV": 9.1, "3 eV": 7.9, "5 eV": 11}, "colour_CIELAB": {"L*": 65, "a*": 4, "b*": 2, "C*": 4}, "sunlight_absorbed_by_an_opaque_piece_percent": 58, "daylight_through_a_10_nm_film_percent": 44, "width_of_hyperbolic_range_eV": 0.0, "absorption_of_a_small_sphere_in_water_um2_per_um3": {"400 to 700 nm": 15, "700 to 1350 nm": 6.8}, "mean_interband_ε2_from_800_to_2500_nm": 16}, "structure": {"cell": {"a": 17.276, "b": 3.728, "c": 7.893, "beta": 102.22}, "sites": [["Hf", "4i", 0.1408, 0, 0.0696], ["Hf", "4i", 0.4989, 0, 0.2063], ["B", "2a", 0, 0, 0], ["Te", "2c", 0, 0, 0.5], ["Te", "4i", 0.3281, 0, 0.1826], ["Te", "4i", 0.334, 0, 0.6549]], "relaxed_in": "r²SCAN+rVV10", "starting_structure": "a calculated one from the Alexandria database"}, "ground_state": {"method": "r²SCAN+rVV10", "program": "dft", "energy_above_hull_meV_per_atom": 63, "magnetic_order": "none"}, "notes_on_the_results": {"notes": ["The free electrons' plasma energy is 2.46 eV (3.3 along b, 2.1 at 9° from c and 1.6 nearly perpendicular to the bc plane). The plasmon is given for light polarised in the direction in which the crystal conducts best. That polarisation's ε₁ first rises through zero at 2.11 eV, but with an ε₂ of 5.1 that is too damped to count as a plasmon. The lowest zero that is sharp, or has little loss, is the plasmon at 18.26 eV.", "Up to 8 eV, the mean ε₂ of the transitions between bands has a local peak of 12 at 4.6 eV. For light polarised in the direction in which the crystal conducts best, the ε₂ of the transitions between bands is already over 1 at 0.3 eV, the lowest energy that is looked at, so no onset is given. A clear window, in which it stays under 1 just above the plasmon, is looked for only where the plasmon lies under 5 eV.", "At 633 nm, by axis, ε is −1.9 + 5.9i along b, 8.7 + 9.5i at 23° from c and 11 + 12i at 35° from a. Depending on the polarisation, the reflectance runs from 36 to 42%, a contrast of 6 points.", "Between 0.5 and 5 eV, a small sphere of it in water absorbs with its most prominent peak at 2.02 eV, where its cross-section for each volume is 16 μm² per μm³ and ε is −1.1 + 5.5i for the polarisation that absorbs most. By 5 eV that cross-section has risen further, to 42. The sphere's plasmon needs ε₁ near −3.5 and a small ε₂.", "From 0.3 eV, the lowest energy that is looked at, to 2.11 eV, ε₁ is negative for one polarisation and positive for another, and that is the widest of several such stretches. But to count as hyperbolic it has to be larger in size than ε₂ in both, and no such range is 0.05 eV wide. Within that stretch it comes nearest at 0.63 eV, where ε is −31 + 43i along b and 8.5 + 11i at 51° from c."]}, "run_times": {"this_property": ["r²SCAN+rVV10 single point with independent-particle optics (10 atoms, 288 k-points, 144-point k-mesh for the optics, 184 bands, k·p interpolation between the k-points): 52 s on 16 vCPUs (AMD EPYC)."]}}